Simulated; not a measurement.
{"formula": "PbPaVO5", "space_group": "C2/c", "property": "electric field gradients and quadrupole couplings", "method": {"name": "r²SCAN", "program": "dft", "known_error": "In our tests on 74 crystals, none a known magnet or with a U, 83 quadrupole couplings lay typically 10% from the measured ones, but small ones can be far off, and in four salts with nearly degenerate d orbitals Fe's Mössbauer splittings were mostly 1.6 to 3 times too large."}, "notes": ["The gradients are for atoms at rest. Vzz is the tensor's principal value of largest size. A coupling is the size of eQVzz/h, for the isotope's tabulated quadrupole moment Q (Stone, IAEA, INDC(NDS)-0833, 2021). A site's number counts its element's sites in the structure's order.", "Spin–orbit coupling is left out, which can move the gradients at and beside Pb and Pa. In our tests it moved some heavy elements' by next to nothing, and Bi's in Bi₂Se₃ by over half.", "We haven't compared a gradient at Pb with measurement, so the known error doesn't cover it.", "The gradients are those of the magnetic state, whose order, uneven filling of the orbitals or slight distortion can give a site a gradient or an asymmetry that the structure's symmetry forbids. Where it makes a site's atoms differ, the largest is given. An NQR line leaves out the hyperfine field of that order, which would split it.", "The remaining notes are on the crystal's structure and ground state.", "Few compounds of Pa have been made, so a missing competing phase is likelier than usual.", "With spin–orbit coupling a gap in r²SCAN is usually too narrow, so it needn't be nearer the real one than the gap without.", "r²SCAN can choose the wrong magnetic order, or give one to a crystal that really has none."], "caution": "Some of these results are doubtful; see the notes after them.", "structure": {"cell": {"a": 7.187, "b": 9.833, "c": 8.019, "beta": 113.94}, "sites": [["Pb", "4e", 0, 0.3292, 0.25], ["Pa", "4a", 0, 0, 0], ["V", "4e", 0, 0.6833, 0.25], ["O", "4e", 0, 0.0843, 0.25], ["O", "8f", 0.1063, 0.2044, 0.6189], ["O", "8f", 0.1875, 0.4381, 0.9129]], "relaxed_in": "r²SCAN", "starting_structure": "a calculated one from the Alexandria database"}, "values": {"sites": {"Pb": {"Vzz_1e21_V_per_m2": 29.3, "asymmetry": 0.44}, "Pa": {"Vzz_1e21_V_per_m2": null}, "V": {"Vzz_1e21_V_per_m2": 2.47, "asymmetry": 0.78, "Vzz_axis": "at 59° to its shortest bond (to O)", "isotope": "51V", "quadrupole_coupling_size_MHz": 3.11, "highest_NQR_line_MHz": 0.623}, "O1": {"Vzz_1e21_V_per_m2": 2.37, "asymmetry": 0.65, "isotope": "17O", "quadrupole_coupling_size_MHz": 1.47, "highest_NQR_line_MHz": 0.411}, "O2": {"Vzz_1e21_V_per_m2": -1.56, "asymmetry": 0.17, "isotope": "17O", "quadrupole_coupling_size_MHz": 0.965, "highest_NQR_line_MHz": 0.288}, "O3": {"Vzz_1e21_V_per_m2": 1.39, "asymmetry": 0.94, "isotope": "17O", "quadrupole_coupling_size_MHz": 0.862, "highest_NQR_line_MHz": 0.23}}}, "ground_state": {"method": "r²SCAN", "program": "dft", "energy_above_hull_meV_per_atom": 144, "magnetic_order": "ferromagnetic", "kind_of_order_is_decided_in_this_method": false}, "notes_on_the_results": {"notes": ["In 10²¹ V/m², Vzz comes out as +20.8 (asymmetry 0.56) at Pa. That isn't given as a value, since the f shell may be partly filled, and this calculation can't be relied on for which of its orbitals are filled.", "By Löwdin's projections, V's d orbitals hold 3.33 electrons, and dxy + dx²−y² − (dxz + dyz)/2 − dz² is +0.02, with z along the axis of Vzz. These counts move charge from anions to cations, so they compare only between sites with like neighbours, and to about 0.03 electron. A positive imbalance makes Vzz more positive, but uneven p orbitals, which aren't counted, often outweigh it.", "Where the asymmetry is near 1, Vzz's sign and axis say little.", "The remaining notes are on the crystal's structure and ground state.", "The magnetic order is undecided, since the lowest states are too close to rank with confidence.", "The gap depends on the order: in r²SCAN and on the same k-points, another state, with opposed spins and no net moment, has a gap that is 0.19 eV wider.", "Without a U, the gap in r²SCAN of a compound with moments on an open d shell can be several times too narrow."]}, "run_times": {"this_property": ["r²SCAN single point with electric field gradients (16 atoms, 160 k-points, spin-polarised): 37 s on 16 vCPUs (Intel Xeon).", "r²SCAN single point (16 atoms, 160 k-points, spin-polarised): 47 s on 16 vCPUs (Intel Xeon).", "Together these used 22 vCPU-minutes."]}}